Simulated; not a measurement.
{"material": "GaN with Sc on 45.8% of the cation sites, stress-free", "series": ["GaN with n Sc on cation sites, in a cell of 48 formula units, stress-free: the number n changes"], "method": "Plane-wave PAW DFT in our DFT code, with static nuclei, in a neutral periodic cell of 48 formula units, Ga26Sc22N48. Structures were searched with the learned potential PET-MAD, which also proposed the steps, and relaxed on r²SCAN+rVV10's forces at the k-point (¼, ¼, ¼). Values in r²SCAN, PBEsol and LDA are each relaxed again in that functional, on its own lattice, and HSE06's are single points on the r²SCAN+rVV10 structures. Energies, gaps and charges are taken on four k-points that include Γ, after a search for lower electronic states, which also tries spin in the main method, and in the others if the gap is narrow. A gap is between the last filled and the first empty level there, a defect's included. The smooth cutoff is centred at 570 eV, or 510 eV in HSE06. The cell's size and c/a are free, and it keeps its hexagonal shape. The cations are in one fixed quasi-random arrangement. Coordinations are Hoppe's effective ones, with their weighted bond lengths. The dopants' and vacancies' sites aren't searched again in the reversed state, so it can differ in energy. Uniform reversal is a climbing elastic band on which the columns of atoms along c are held in step. The atoms are otherwise free. A barrier is its top over the starting state. That top wasn't tested for a second unstable direction, so a lower way may lie beside it. The polarisation is half the charge that a reversal moves along c, by Berry phases. Those phases, and the images' and the reversed state's energies, are at (¼, ¼, ¼). The steepest slope is the field along c at which the band's own path would run downhill throughout. Nothing is relaxed in a field, so it only estimates the intrinsic coercive field. Real films switch by nuclei and moving walls, at lower fields. The free path holds no atoms, and its barrier depends on the cell's size. It was searched with PET-MAD, on which its way between the saddles rests. The other methods have only the saddle that is highest in the main one.", "known_errors": ["The checks against measurements give mean differences, for r²SCAN+rVV10 unless another method is named. Our marks were set beforehand. A value's is in brackets, and changes between compositions or stresses have to be within 50% of their size, with 80% going the right way.", "The polarisation, against the remanent one of AlScN, AlBN, AlYN, AlGdN, GaScN and ZnMgO films: 7% off on 15 values (mark 10%); the changes are 37% off; 6 of 6 go the right way. This met our marks.", "The steepest slope of a uniform reversal's energy against its polarisation, in stress-free cells, against alloy films' coercive fields: 4.0 times as large on 9 values (mark 50%). This missed our marks. In clamped AlScN it's 6 times. Films switch by nuclei and moving walls.", "That slope's relative changes, against those of coercive fields: the changes are 39% off; 12 of 14 go the right way. This met our marks.", "Barriers have no measured values. Other dopants weren't checked, nor the effects of vacancies.", "VASP's r²SCAN+rVV10 differs by 1% on 6 barriers (of 228 meV per formula unit on average).", "In undoped crystals, on 24 barriers (of 409 meV per formula unit on average), the differences from the RPA are 3% for r²SCAN+rVV10, 4% for r²SCAN, 8% for PBEsol, 4% for LDA and 2% for HSE06.", "The free path is searched twice, the second time harder, and the lower sound one is kept. ", "Our DFT code warns that the Berry phases' mesh is coarse, but 2×2×4 k-points changed 7 polarisations by 0.2% at most.", "Another quasi-random arrangement of the dopants changed 12 uniform barriers by 4% on average, and 19 meV per formula unit at most."], "starting_state": {"r²SCAN+rVV10": {"a_A": 3.353, "c_A": 5.161, "c_over_a": 1.539, "mean_u": 0.3928, "least_and_most_buckling_of_a_column_A": [0.43, 0.63], "volume_per_cation_site_A3": 25.13, "by_element": {"Ga": {"coordination": 4.0, "bond_A": 1.967, "bader_charge_e": 1.64}, "Sc": {"coordination": 4.0, "bond_A": 2.08, "bader_charge_e": 1.88}, "N": {"coordination": 3.9, "bond_A": 2.011, "bader_charge_e": -1.75}}}, "gap_eV": {"r²SCAN+rVV10": 3.09, "HSE06": 3.89}}, "uniform_reversal": {"by the layered hexagonal structure": {"motion": "Each buckled layer flattens, and buckles the other way.", "barrier_meV_per_formula_unit": {"r²SCAN+rVV10": 107.5, "r²SCAN": 119.9, "PBEsol": 93.0, "LDA": 87.1, "HSE06": 117.5}, "polarisation_uC_per_cm2": {"r²SCAN+rVV10": 107.4, "r²SCAN": 108.4, "PBEsol": 107.8, "LDA": 108.4}, "steepest_slope_as_a_field_there_and_back_MV_per_cm": {"r²SCAN+rVV10": [10.9, 11.2], "r²SCAN": [11.8, 12.0], "PBEsol": [9.5, 9.6], "LDA": [9.2, 9.5]}, "reversed_state's_energy_meV_per_formula_unit": {"r²SCAN+rVV10": -1.8, "r²SCAN": -1.5, "PBEsol": -1.5, "LDA": -1.8}, "r²SCAN+rVV10": {"anions'_mean_travel_against_the_cations_A": 1.102, "effective_charge_of_an_anion_over_that_travel_e": -3.06, "images": {"charge_switched_uC_per_cm2": [0.0, 6.9, 16.2, 28.2, 44.8, 69.7, 106.7, 142.9, 168.7, 185.9, 198.2, 207.8, 214.9], "energy_meV_per_formula_unit": [0.0, 4.7, 17.9, 38.3, 64.8, 93.0, 107.0, 94.5, 65.8, 37.8, 16.3, 2.8, -1.8], "largest_force_left_eV_per_A": 0.04}}, "top": {"r²SCAN+rVV10": {"a_A": 3.505, "c_A": 4.509, "c_over_a": 1.286, "mean_u": 0.4991, "least_and_most_buckling_of_a_column_A": [0.0, 0.01], "volume_per_cation_site_A3": 23.98, "by_element": {"Ga": {"coordination": 4.2, "bond_A": 2.019, "bader_charge_e": 1.66}, "Sc": {"coordination": 4.7, "bond_A": 2.132, "bader_charge_e": 1.89}, "N": {"coordination": 4.4, "bond_A": 2.068, "bader_charge_e": -1.77}}}, "gap_eV": {"r²SCAN+rVV10": 1.97, "HSE06": 2.77}}}}, "lowest_free_path_found": {"search": "PET-MAD relaxed 10 paths, towards 1 reversed state. The one that was kept, by its r²SCAN+rVV10 top, began as the route by the layered hexagonal structure, taken by single columns. It has 16 high summits in PET-MAD, of which r²SCAN+rVV10 refined 1.", "barrier_meV_per_formula_unit": {"r²SCAN+rVV10": 68.8, "r²SCAN": 67.4, "PBEsol": 64.6, "LDA": 64.7, "HSE06": 67.2}, "r²SCAN+rVV10": {"barrier_eV_per_cell": 3.3, "barrier_over_the_lowest_uniform_one": 0.64, "columns_at_the_top": {"under a fifth of the way": 9, "on their way": 1, "over four fifths of the way": 14}}, "top": {"r²SCAN+rVV10": {"a_A": 3.399, "c_A": 5.035, "c_over_a": 1.481, "mean_u": 0.5169, "least_and_most_buckling_of_a_column_A": [-0.57, 0.55], "volume_per_cation_site_A3": 25.18, "by_element": {"Ga": {"coordination": 3.9, "bond_A": 1.962, "bader_charge_e": 1.64}, "Sc": {"coordination": 4.0, "bond_A": 2.09, "bader_charge_e": 1.89}, "N": {"coordination": 3.8, "bond_A": 2.011, "bader_charge_e": -1.75}}}, "gap_eV": {"r²SCAN+rVV10": 2.57, "HSE06": 3.34}}}, "changes": {"from": "GaN, stress-free", "the barrier to uniform reversal by the layered hexagonal structure, in meV per formula unit": {"r²SCAN+rVV10": -382.7, "r²SCAN": -375.5, "PBEsol": -375.1, "LDA": -399.9, "HSE06": -372.2, "methods_agree_on_the_sign": "yes"}, "the barrier on the lowest free path found, in meV per formula unit": {"r²SCAN+rVV10": -57.4, "r²SCAN": -52.6, "PBEsol": -53.9, "LDA": -61.9, "HSE06": -49.2, "methods_agree_on_the_sign": "yes"}, "the polarisation that reverses by the layered hexagonal structure, in μC/cm²": {"r²SCAN+rVV10": -26.8, "r²SCAN": -25.1, "PBEsol": -25.9, "LDA": -28.2, "methods_agree_on_the_sign": "yes"}}, "r²SCAN+rVV10_structure_at_the_top_by_the_layered_hexagonal_structure": {"cell_A": [[10.515, 0.0, 0.0], [0.0, 12.141, 0.0], [0.0, 0.0, 9.017]], "fractional_positions": {"Ga": "0.9982 0.0065 0.9706; 0.1613 0.2459 0.9729; 0.9940 0.0015 0.4749; 0.1614 0.2491 0.4738; 0.9946 0.1693 0.7203; 0.1573 0.4140 0.7219; 0.9982 0.6674 0.2213; 0.9925 0.4982 0.4715; 0.9955 0.6658 0.7214; 0.1623 0.9229 0.7207; 0.3377 0.1693 0.2245; 0.4968 0.4132 0.2258; 0.5060 0.2498 0.4785; 0.5059 0.9190 0.2221; 0.5054 0.9190 0.7244; 0.8345 0.2503 0.9760; 0.6747 0.9995 0.4788; 0.8337 0.2500 0.4743; 0.6740 0.1662 0.7252; 0.8352 0.4155 0.7220; 0.6682 0.4969 0.9735; 0.8323 0.9113 0.2242; 0.6713 0.4977 0.4747; 0.8336 0.7479 0.4742; 0.6749 0.6663 0.7236; 0.8387 0.9173 0.7217", "Sc": "0.9984 0.1627 0.2273; 0.1613 0.4098 0.2253; 0.9953 0.4968 0.9683; 0.1592 0.7562 0.9698; 0.1596 0.9232 0.2251; 0.1543 0.7523 0.4753; 0.3339 0.0034 0.9717; 0.5048 0.2511 0.9747; 0.3388 0.0049 0.4731; 0.3294 0.1736 0.7211; 0.5115 0.4169 0.7204; 0.3314 0.4933 0.9715; 0.5041 0.7497 0.9698; 0.3312 0.6670 0.2246; 0.3303 0.4925 0.4749; 0.5079 0.7541 0.4775; 0.3299 0.6671 0.7220; 0.6766 0.0007 0.9672; 0.6683 0.1631 0.2320; 0.8263 0.4165 0.2269; 0.8374 0.7512 0.9684; 0.6695 0.6628 0.2250", "N": "0.9835 0.9959 0.2259; 0.1749 0.2383 0.2291; 0.9960 0.1658 0.4769; 0.1521 0.4123 0.4693; 0.0002 0.0047 0.7189; 0.1519 0.2544 0.7169; 0.9972 0.1687 0.9702; 0.1610 0.4043 0.9770; 0.9946 0.5087 0.2198; 0.1567 0.7505 0.2233; 0.9883 0.6591 0.4784; 0.1586 0.9258 0.4676; 0.9981 0.4995 0.7197; 0.1571 0.7581 0.7207; 0.9999 0.6645 0.9639; 0.1576 0.9283 0.9769; 0.3462 0.0056 0.2238; 0.4957 0.2524 0.2245; 0.3359 0.1783 0.4781; 0.5098 0.4120 0.4784; 0.3319 0.9967 0.7214; 0.5133 0.2448 0.7272; 0.3253 0.1741 0.9666; 0.5085 0.4203 0.9668; 0.3359 0.4930 0.2245; 0.5011 0.7581 0.2238; 0.3308 0.6671 0.4743; 0.5138 0.9245 0.4816; 0.3239 0.4922 0.7214; 0.5099 0.7497 0.7224; 0.3298 0.6665 0.9707; 0.5047 0.9186 0.9640; 0.6710 0.9895 0.2245; 0.8342 0.2501 0.2294; 0.6700 0.1652 0.4763; 0.8326 0.4137 0.4765; 0.6737 0.0022 0.7203; 0.8330 0.2514 0.7198; 0.6785 0.1693 0.9789; 0.8246 0.4101 0.9719; 0.6527 0.4928 0.2276; 0.8411 0.7520 0.2228; 0.6755 0.6613 0.4708; 0.8350 0.9136 0.4805; 0.6813 0.5063 0.7197; 0.8337 0.7515 0.7188; 0.6712 0.6565 0.9768; 0.8473 0.9206 0.9645"}}, "run_times": ["one route's r²SCAN+rVV10 relaxations and elastic bands in our DFT code, with starts and steps from PET-MAD (96 atoms): 815 s on 4 vCPUs (AMD EPYC).", "a search for paths with PET-MAD, and its r²SCAN+rVV10 saddles in our DFT code (96 atoms): 2,715 s on 8 vCPUs (AMD EPYC).", "a search for paths with PET-MAD, and its r²SCAN+rVV10 saddles in our DFT code (96 atoms): 5,208 s on 16 vCPUs (AMD EPYC).", "r²SCAN+rVV10 single points in our DFT code, with a search for lower electronic states and Bader charges (96 atoms): 665 s on 8 vCPUs (AMD EPYC).", "the phases, bands and saddle relaxed again in r²SCAN, in our DFT code, with steps from PET-MAD (96 atoms): 766 s on 4 vCPUs (AMD EPYC).", "r²SCAN single points in our DFT code, with a search for lower electronic states (96 atoms): 470 s on 8 vCPUs (AMD EPYC).", "the phases, bands and saddle relaxed again in PBEsol, in our DFT code, with steps from PET-MAD (96 atoms): 473 s on 4 vCPUs (AMD EPYC).", "PBEsol single points in our DFT code, with a search for lower electronic states (96 atoms): 76 s on 8 vCPUs (AMD EPYC).", "the phases, bands and saddle relaxed again in LDA, in our DFT code, with steps from PET-MAD (96 atoms): 511 s on 4 vCPUs (AMD EPYC).", "LDA single points in our DFT code, with a search for lower electronic states (96 atoms): 73 s on 8 vCPUs (AMD EPYC).", "HSE06 single points in our DFT code, with a search for lower electronic states (96 atoms): 42 s on one H200.", "r²SCAN+rVV10 single points in our DFT code, with a search for lower electronic states and Berry phases (96 atoms): 431 s on 8 vCPUs (AMD EPYC).", "r²SCAN single points in our DFT code, with a search for lower electronic states and Berry phases (96 atoms): 432 s on 8 vCPUs (AMD EPYC).", "PBEsol single points in our DFT code, with a search for lower electronic states and Berry phases (96 atoms): 112 s on 8 vCPUs (AMD EPYC).", "LDA single points in our DFT code, with a search for lower electronic states and Berry phases (96 atoms): 112 s on 8 vCPUs (AMD EPYC)."]}